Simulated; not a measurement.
{"guest": "C", "face": "Al₃Ti(110)", "about": "C in place of Ti, from the face inwards. That bears on whether it gathers at the face of a growing film of Al3Ti, or is buried in it. The face was cut from the crystal with a = 3.83, c = 8.61 Å, with Al outermost.", "method": "Plane-wave PAW DFT in VASP 6.6.1, with its usual datasets at 450 eV. rev-vdW-DF2 made the structures, from the proposals of the learned potential PET-MAD. RPBE, BEEF-vdW and r²SCAN+rVV10 are single points on those, with all lengths scaled to each one's own lattice. The face is an ideal one, in a small cell with no other defect, and energies are electronic unless they say otherwise. The slab is Al42Ti12, 10.8 Å thick with its lowest 18 atoms held, in a cell of 0.70 nm² by 24.3 Å. Its k-mesh is 3×3 for structures and 4×4 shifted for energies, which are extrapolated from a Gaussian smearing of 0.2 eV, and have a dipole correction. The slab's runs have no spin, and each state was tested for a magnet from one start in rev-vdW-DF2. Against rev-vdW-DF2's, lengths are +1.0% in RPBE, +0.1% in BEEF-vdW, -0.4% in r²SCAN+rVV10. The guest is counted from CH4 less 2 H2, in the gas, and the atom that it replaces from solid Ti, which needn't be in equilibrium with this compound.", "search": "One Ti atom was replaced in each of 2 of its planes. At each site, PET-MAD relaxed 32 starts up to 1.5 Å off the site, and DFT the lowest one or two that stayed within 2.4 Å of it and left the other atoms on theirs. Any structure in which whole planes of the film had slid was set aside, even if lower, since these values are for the unfaulted film. The guest may be lower between the atoms, on top of the face, or where a neighbour has filled the site, none of which is sought here, and nor is any barrier.", "known_errors": ["Our check against measurements, mostly quoted ones, had only lone atoms in pure metals, with no halogen and only two on a lattice site. It added the interstitials' zero-point energies. For the deepest H's energy against the enthalpy of solution in the bulk, in 14 cases (H), rev-vdW-DF2 was off by a mean 0.11 eV (24% of their mean size), and by 21% in the changes between them, which met our mark. The first figure is 42% in RPBE, 52% in BEEF-vdW and 23% in r²SCAN+rVV10. For the face's state against the deepest, beside the enthalpy of segregation, in 15 cases (C, S, Si and H), rev-vdW-DF2 was off by a mean 0.29 eV (23% of their mean size), and by 56% in the changes between them, which missed our mark. The first figure is 25% in RPBE, 25% in BEEF-vdW and 30% in r²SCAN+rVV10. Those on a lattice site were off by 0.70 eV (50%) and 0.75 eV (79%), against measurements that we had marked beforehand as weak.", "In random samples, the differences between a case's states and tops moved by a mean 0.01 eV (1% of their mean size) and at most 0.10 eV, in 174 cases, with two more k-points each way in rev-vdW-DF2. Lone atoms' formation energies then moved by a mean 0.01 eV (1% of their mean size) and at most 0.14 eV, in 171 cases. The Bader charges' grid wasn't tested.", "Our DFT code, a second code with its own datasets, differed on the energies between states and tops by a mean 0.02 eV (1% of their mean size) and at most 0.14 eV, in 122 cases, and in r²SCAN+rVV10 by a mean 0.02 eV (1% of their mean size) and at most 0.15 eV, in 122 cases. It didn't repeat the formation energies.", "On lattice sites, a larger slab moved those differences in rev-vdW-DF2 by a mean 0.11 eV (13% of their mean size) and at most 0.53 eV, in 18 cases, and the formation energies by a mean 0.09 eV (5% of their mean size) and at most 0.59 eV, in 20 cases.", "Between the atoms, a larger slab moved those differences in rev-vdW-DF2 by a mean 0.08 eV (4% of their mean size) and at most 0.37 eV, in 9 cases, and the formation energies by a mean 0.05 eV (4% of their mean size) and at most 0.20 eV, in 9 cases.", "With three times the starts, on the same potential, 1 of 119 states and 1 of 15 tops were new or over 0.05 eV lower."], "sites": [{"site_under_the_outermost_atoms_Å": 1.3, "the_guest_lies": "beside or over the vacancy, rather than in it", "formation_energy_eV": {"rev-vdW-DF2": 4.08, "RPBE": 4.63, "BEEF-vdW": 4.4, "r²SCAN+rVV10": 4.67, "range": "0.59 eV, 13% of their mean size", "signs": "agree"}, "energy_over_that_at_4.0_Å_eV": {"rev-vdW-DF2": -0.04, "RPBE": 0.08, "BEEF-vdW": -0.04, "r²SCAN+rVV10": 0.05, "range": "0.12 eV, of values near zero", "signs": "differ"}, "in_rev-vdW-DF2": {"move_off_the_site_Å": 1.85, "height_over_the_clean_face's_outermost_atoms_Å": -2.49, "nearest_neighbours_Å": {"Al": [2.01, 2.01, 2.14, 2.14], "Ti": [2.03]}, "bader_charge_e": -2.63, "largest_move_of_a_film_atom_Å": 0.36, "it_and_its_neighbours_Å": "C 0.00 0.00 -2.49; Al -1.07 -0.56 -0.89; Al 1.33 0.70 -3.83; Ti -1.15 -0.61 -4.05; Al 1.05 -1.86 -2.55; Al -0.95 1.92 -2.55"}}, {"site_under_the_outermost_atoms_Å": 4.0, "the_guest_lies": "beside or over the vacancy, rather than in it", "formation_energy_eV": {"rev-vdW-DF2": 4.12, "RPBE": 4.55, "BEEF-vdW": 4.45, "r²SCAN+rVV10": 4.62, "range": "0.50 eV, 11% of their mean size", "signs": "agree"}, "in_rev-vdW-DF2": {"move_off_the_site_Å": 1.8, "height_over_the_clean_face's_outermost_atoms_Å": -5.28, "nearest_neighbours_Å": {"Ti": [1.98], "Al": [1.98, 1.99, 2.14, 2.14]}, "bader_charge_e": -2.64, "largest_move_of_a_film_atom_Å": 0.21, "it_and_its_neighbours_Å": "C 0.00 0.00 -5.28; Ti -1.26 -0.67 -6.65; Al 1.27 0.67 -6.65; Al -1.16 -0.61 -3.79; Al -1.02 1.88 -5.30; Al 0.98 -1.90 -5.30"}}], "doubts": ["Some of these results are doubtful; see the notes after them."], "notes_on_the_results": {"doubts": ["The state at 1.3 Å isn't the lowest that was found. A structure with one of the film's atoms moved by over 1.5 Å lies 0.37 eV lower, in rev-vdW-DF2 on the structures' mesh, and such structures weren't sought for themselves."]}, "run_times": ["rev-vdW-DF2 single points on a crystal at several volumes in VASP, 2 runs (2 to 4 atoms): 539 to 546 s each on 16 vCPUs (AMD EPYC).", "RPBE single points on a crystal at several volumes in VASP, 2 runs (2 to 4 atoms): 60 to 63 s each on 16 vCPUs (AMD EPYC).", "BEEF-vdW single points on a crystal at several volumes in VASP, 2 runs (2 to 4 atoms): 542 to 553 s each on 16 vCPUs (AMD EPYC).", "r²SCAN+rVV10 single points on a crystal at several volumes in VASP, 2 runs (2 to 4 atoms): 160 to 242 s each on 16 vCPUs (AMD EPYC).", "a search with the learned potential PET-MAD, 3 runs (54 atoms): 29 to 58 s each on 16 vCPUs (AMD EPYC).", "rev-vdW-DF2 relaxation of a slab in VASP, with the learned potential PET-MAD choosing the steps, 6 runs (54 atoms): 300 to 758 s each on 16 vCPUs (AMD EPYC, Intel Xeon).", "rev-vdW-DF2 single point on a slab in VASP, with Bader's charges by critic2, 4 runs (54 atoms): 419 to 1,061 s each on 16 vCPUs (AMD EPYC, Intel Xeon).", "RPBE, BEEF-vdW and r²SCAN+rVV10 single points on a slab in VASP, 3 runs (54 atoms): 2,008 to 2,971 s each on 16 vCPUs (AMD EPYC, Intel Xeon).", "rev-vdW-DF2 test for spin in VASP, 3 runs (54 atoms): 846 to 1,419 s each on 16 vCPUs (AMD EPYC).", "rev-vdW-DF2 relaxation of a molecule, and its single points in four functionals, in VASP, 2 runs (2 to 5 atoms): 132 to 153 s each on 16 vCPUs (AMD EPYC)."]}